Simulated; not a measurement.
{"formula": "NaPtCd2", "space_group": "Fm-3m", "property": "optical response and colour of a metal", "method": {"name": "r²SCAN", "program": "dft", "known_error": "In our tests on 21 metals, its reflectance near 633 nm missed the measured one by 4 percentage points in the median, but by 19 to 28 in copper, TiN and AuAl₂, and in an earlier test by 38 in VN."}, "notes": ["The spectrum is that of independent particles, without local fields or spin–orbit coupling. The free electrons' damping isn't calculated, but taken as 0.1 eV. The transitions between bands are smeared by 0.1 eV, and their lifetimes, which would smooth peaks and dips, are left out.", "A reflectance is a flat surface's at normal incidence, and the colour is that of its mirror reflection in daylight. They and ε are means over polarisations. The film is free-standing and has that mean ε, and the sunlight is AM1.5G. The sphere is far smaller than the wavelength, and a value for a range is a mean over photon energy. The dip is the lowest clear local minimum from 390 to 750 nm, and its place is only rough.", "The lowest plasmon is taken as the first energy at which ε₁ rises through zero with an ε₂ under 2, or under 5 if that zero is sharp. The strongest peak of energy loss can lie far higher."], "caution": "The crystal's structure or ground state is in some doubt; see the notes after the results.", "structure": {"cell": {"a": 6.681}, "sites": [["Na", "4a", 0, 0, 0], ["Pt", "4b", 0.5, 0.5, 0.5], ["Cd", "8c", 0.25, 0.25, 0.25]], "relaxed_in": "r²SCAN", "starting_structure": "a calculated one from the Open Quantum Materials Database"}, "values": {"unscreened_plasma_energy_of_free_electrons_eV": 7.14, "lowest_plasmon_eV": 7.93, "interband_onset_eV": null, "reflectance_percent": {"450 nm": 48, "550 nm": 64, "633 nm": 78, "650 nm": 80}, "permittivity_at_633_nm": {"ε1": -12, "ε2": 6.5}, "dip_in_reflectance": {"wavelength_nm": 480, "reflectance_percent": 47}, "interband_ε2": {"0.5 eV": 24, "0.75 eV": 30, "1 eV": 30, "1.25 eV": 29, "1.5 eV": 12, "2 eV": 5.7, "3 eV": 11, "5 eV": 3.4}, "plasmonic_quality_−ε1/ε2_at_633_nm": 1.9, "colour_CIELAB": {"L*": 84, "a*": 9, "b*": 15, "C*": 18}, "sunlight_absorbed_by_an_opaque_piece_percent": 25, "daylight_through_a_10_nm_film_percent": 48, "absorption_of_a_small_sphere_in_water_um2_per_um3": {"400 to 700 nm": 26, "700 to 1350 nm": 2.5}, "mean_interband_ε2_from_800_to_2500_nm": 27}, "ground_state": {"method": "r²SCAN", "program": "dft", "energy_above_hull_meV_per_atom": 37, "magnetic_order": "none"}, "notes_on_the_results": {"notes": ["The mean ε₁ first rises through zero at 6.41 eV, but with an ε₂ of 2.3 that is too damped to count as a plasmon. With such a loss a zero counts only if its width is under a fifth of its energy, and this one's width is 3.13 eV. The lowest zero that is sharp, or has little loss, is the plasmon at 7.93 eV.", "Up to 8 eV, the mean ε₂ of the transitions between bands has local peaks of 32 at 1.1 eV, 11 at 2.9 eV and 3.1 at 7.2 eV. It is already over 1 at 0.3 eV, the lowest energy that is looked at, so no onset is given. A clear window, in which it stays under 1 just above the plasmon, is looked for only where the plasmon lies under 5 eV.", "Between 0.5 and 5 eV, a small sphere of it in water absorbs with its most prominent peak at 2.34 eV, where its cross-section for each volume is 40 μm² per μm³ and ε is −4.5 + 6.1i. By 5 eV that cross-section has risen further, to 127. The sphere's plasmon needs ε₁ near −3.5 and a small ε₂.", "The remaining notes are on the crystal's structure and ground state.", "Another structure of this formula, one built by analogy with a form of CaPdCd₂, in space group Pnma, lies 28 meV per atom below the crystal."]}, "run_times": {"this_property": ["r²SCAN single point with independent-particle optics (4 atoms, 9×9×9 k-mesh, 63 bands, k·p interpolation between the k-points): 12 s on 4 vCPUs (AMD EPYC)."]}}